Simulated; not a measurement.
{"material": "amorphous P₁O₂.₁₄N₀.₂₄ on monolayer MoS₂", "family": "amorphous insulators on monolayer channels", "design": {"channel": "MoS2", "host": "P", "guest": null, "share": 0.1, "nitrogen": 0.1}, "what": "one periodic stack of amorphous P₁O₂.₁₄N₀.₂₄ and monolayer MoS₂, with two interfaces", "formula": "Mo12H8N9O83P37S24", "method": "A stack is periodic, with one perfect trigonal prismatic sheet of 12 formula units between the two faces of a film of the insulator. The film was melted and quenched alone by the learned potential PET-MAD, with every mass set to 25 u, and four hydrogens on each face, which extra anions balance (two H₂O in an oxide). Restraints kept it within 21 Å, the anions apart, and each hydrogen on an anion near its face. That potential, with D3's dispersion, laid the sheet on the film and set the stack's height. Then r²SCAN+rVV10 relaxed its atoms for up to about eight steps at Γ, and r²SCAN at one other k-point lined up the sheet and the film's middle by the potentials at their atoms. The insulator's edges are medians over 4 cells of the glass alone, which PET-MAD quenched and r²SCAN relaxed. They are from PBE0 with 1/ε∞ of exact exchange, in one snapshot of PET-MAD's zero-point and 300 K vibrations. The sheet is cut from the 2H crystal, as r²SCAN+rVV10 relaxes that. Its edges are the free sheet's in HSE06, each moved as spin–orbit coupling moves r²SCAN's. The code is our DFT code, but for the crystal, the spin–orbit shifts and the glass's ε∞, which are VASP's.", "check_against_measurements": {"summary": "This method failed its check, against 20 barriers for holes by photoemission on MoS₂ and WS₂ of one or more layers. A change of insulator was 1.31 eV off (root mean square), where 0.5 was allowed and predicting no change gives 1.28. The values were 1.0 eV off, and the worst, one each of TiO₂ and ZnO, 2.5 eV. Three changes of channel on silica were 0.95 eV off, against 0.57. Six conduction edges by internal photoemission were from 0.4 eV too low to 1.4 eV too high. These figures are from before hydrogen was tethered to the anions in the melt. The channel's gap, which the barrier for electrons subtracts, is unchecked, as are the density, the permittivity and the bonds.", "properties": {}}, "caveats": ["The barriers rest on the dipoles of the film's faces, which the potential and the assumed amount of hydrogen set, and the standard errors leave that out. The potential feels no long-range field, and nothing keeps a film unpolarised. So a stack's barriers are for the film's middle, between faces whose own can differ by 2 eV. An insulator that is grown on a sheet may meet it quite differently, and its screening of the sheet's gap isn't included.", "A stack has a gap if r²SCAN gives it over 0.3 eV at its one k-point. The others are averaged in, and the mean is unsound if they are the majority.", "By our own rule, a cell is partly crystallised if its cations' strongest Bragg peak is over half a perfect crystal's. Glassy ones have 0.15 to 0.4 of it, and some lie between.", "The hybrid's gaps of these glasses can miss those of real films by about 2 eV either way. Silica's is 9.9 eV against a measured 8.9 (Afanas'ev and Stesmans, 2000).", "The quick quench leaves defects in some films, such as molecules of water, or silicon with under four anions."], "this_stack": {"electron_barrier_ev": null, "hole_barrier_ev": null, "r2scan_gap_at_one_k_point_ev": 0.024}, "mean_of_all_stacks": {"electron_barrier_ev": null, "hole_barrier_ev": null, "percent_with_a_gap": 43.75}, "partly_crystallised": false, "strongest_bragg_peak_of_the_cations": 0.225, "closest_pair_across_without_hydrogen": {"atoms": "S–O", "angstrom": 2.83}, "hydrogens_on_no_anion": 0, "oxygens_with_two_or_more_hydrogens": 0, "quench_ps": 15.0, "structure_from_learned_potential": {"lattice_angstrom": [[11.0, 0.0, 0.0], [-5.5, 9.526, 0.0], [0.0, 0.0, 28.033]], "sites_fractional": [["Mo", 0.1755, 0.6669, 0.0558], ["S", 0.8419, 0.3351, 0.9997], ["S", 0.8413, 0.3334, 0.1105], ["Mo", 0.3406, 0.0005, 0.0549], ["S", 0.0085, 0.6654, 0.0011], ["S", 0.0083, 0.6678, 0.1113], ["Mo", 0.1748, 0.1679, 0.0548], ["S", 0.8423, 0.8349, 0.999], ["S", 0.8395, 0.8344, 0.11], ["Mo", 0.342, 0.5013, 0.0547], ["S", 0.009, 0.1684, 0.9991], ["S", 0.0086, 0.1687, 0.1098], ["Mo", 0.5082, 0.8341, 0.0546], ["S", 0.1752, 0.5013, 0.9997], ["S", 0.1754, 0.5001, 0.1107], ["Mo", 0.509, 0.3347, 0.0548], ["S", 0.174, 0.0008, 0.9997], ["S", 0.1746, 0.002, 0.1106], ["Mo", 0.6747, 0.6687, 0.0541], ["S", 0.3422, 0.3344, 0.9995], ["S", 0.3423, 0.3349, 0.1101], ["Mo", 0.8416, 0.0011, 0.0545], ["S", 0.5078, 0.668, 0.9987], ["S", 0.5087, 0.6686, 0.1099], ["Mo", 0.6749, 0.1672, 0.0548], ["S", 0.3405, 0.8337, 0.9996], ["S", 0.3434, 0.8353, 0.1105], ["Mo", 0.8413, 0.5004, 0.0556], ["S", 0.508, 0.1671, 0.9996], ["S", 0.5076, 0.1669, 0.1101], ["Mo", 0.0076, 0.8343, 0.0553], ["S", 0.6763, 0.5016, 0.9992], ["S", 0.6748, 0.5038, 0.11], ["Mo", 0.0086, 0.3344, 0.0549], ["S", 0.6746, 0.0008, 0.999], ["S", 0.6748, 0.0006, 0.1103], ["P", 0.5685, 0.4885, 0.4105], ["P", 0.3228, 0.1857, 0.5343], ["O", 0.5616, 0.1419, 0.8369], ["O", 0.4227, 0.6694, 0.3578], ["O", 0.8929, 0.409, 0.4163], ["O", 0.4061, 0.0916, 0.3594], ["O", 0.5369, 0.0805, 0.5142], ["O", 0.8244, 0.5413, 0.5933], ["P", 0.0489, 0.7459, 0.8808], ["P", 0.0482, 0.0715, 0.3186], ["O", 0.1326, 0.4092, 0.6361], ["N", 0.9681, 0.3332, 0.2189], ["O", 0.3216, 0.4546, 0.3051], ["P", 0.34, 0.709, 0.7223], ["O", 0.4368, 0.4063, 0.4433], ["O", 0.7846, 0.6359, 0.6715], ["O", 0.0062, 0.8027, 0.9199], ["P", 0.9407, 0.5062, 0.5812], ["O", 0.365, 0.149, 0.4826], ["O", 0.3628, 0.5952, 0.4593], ["O", 0.5333, 0.3217, 0.738], ["O", 0.1199, 0.571, 0.2642], ["O", 0.3277, 0.3906, 0.6812], ["O", 0.982, 0.8316, 0.2035], ["O", 0.6043, 0.298, 0.8955], ["O", 0.2552, 0.6422, 0.6751], ["O", 0.2344, 0.7396, 0.7533], ["O", 0.9299, 0.0384, 0.2044], ["O", 0.0216, 0.6262, 0.3613], ["P", 0.249, 0.3581, 0.6368], ["O", 0.9346, 0.0675, 0.3458], ["O", 0.3088, 0.0407, 0.5536], ["O", 0.3556, 0.0697, 0.8983], ["N", 0.2062, 0.7722, 0.8813], ["P", 0.7083, 0.4273, 0.2362], ["O", 0.3853, 0.2718, 0.2724], ["O", 0.6032, 0.5401, 0.6055], ["P", 0.7337, 0.2623, 0.3055], ["O", 0.3698, 0.6029, 0.8406], ["P", 0.9515, 0.741, 0.7832], ["O", 0.6761, 0.5511, 0.2379], ["O", 0.3959, 0.1696, 0.6612], ["O", 0.1907, 0.8774, 0.3892], ["O", 0.5176, 0.4936, 0.358], ["O", 0.9684, 0.9786, 0.5733], ["N", 0.2245, 0.8971, 0.2989], ["P", 0.6929, 0.7002, 0.8195], ["O", 0.4169, 0.2691, 0.8382], ["N", 0.2276, 0.3169, 0.8744], ["O", 0.0665, 0.8247, 0.7457], ["O", 0.5512, 0.1205, 0.6959], ["O", 0.5595, 0.627, 0.7816], ["O", 0.9323, 0.7675, 0.4137], ["P", 0.48, 0.4696, 0.5693], ["P", 0.2687, 0.2647, 0.8255], ["O", 0.1649, 0.0603, 0.3468], ["O", 0.8754, 0.5045, 0.2355], ["P", 0.2632, 0.9873, 0.3462], ["N", 0.5215, 0.5635, 0.5238], ["O", 0.0892, 0.6569, 0.4383], ["O", 0.2019, 0.8255, 0.2115], ["O", 0.3289, 0.5805, 0.75], ["O", 0.7042, 0.2463, 0.3603], ["O", 0.3997, 0.822, 0.2571], ["O", 0.1325, 0.2203, 0.2909], ["P", 0.2857, 0.322, 0.2723], ["O", 0.0181, 0.8058, 0.8319], ["P", 0.6688, 0.2264, 0.5007], ["O", 0.004, 0.5477, 0.5344], ["P", 0.065, 0.1282, 0.5748], ["P", 0.101, 0.511, 0.6653], ["O", 0.6725, 0.3604, 0.2885], ["O", 0.0486, 0.5746, 0.625], ["O", 0.9946, 0.2219, 0.5564], ["O", 0.9287, 0.5882, 0.7832], ["O", 0.0462, 0.4553, 0.8183], ["O", 0.7876, 0.2111, 0.8918], ["O", 0.6876, 0.1351, 0.2783], ["P", 0.7152, 0.6758, 0.2763], ["P", 0.4017, 0.5582, 0.7954], ["O", 0.1623, 0.1328, 0.8054], ["N", 0.4373, 0.3105, 0.561], ["N", 0.673, 0.4348, 0.4056], ["N", 0.6527, 0.3629, 0.652], ["O", 0.4082, 0.951, 0.6244], ["O", 0.3381, 0.3949, 0.79], ["O", 0.3062, 0.8807, 0.4823], ["O", 0.2788, 0.9374, 0.6994], ["P", 0.8463, 0.1996, 0.5696], ["O", 0.6391, 0.3307, 0.1972], ["O", 0.7682, 0.8085, 0.2443], ["O", 0.1766, 0.1709, 0.5272], ["O", 0.9544, 0.5795, 0.8721], ["O", 0.8004, 0.6757, 0.3156], ["P", 0.372, 0.0156, 0.5051], ["P", 0.4542, 0.5777, 0.3306], ["O", 0.7087, 0.83, 0.839], ["P", 0.4609, 0.1805, 0.8683], ["P", 0.4687, 0.5595, 0.4725], ["O", 0.011, 0.9614, 0.2777], ["O", 0.8216, 0.7486, 0.7734], ["O", 0.3494, 0.4667, 0.5946], ["P", 0.9391, 0.4932, 0.8244], ["O", 0.7494, 0.0787, 0.597], ["O", 0.2588, 0.3711, 0.2224], ["O", 0.3028, 0.9744, 0.7916], ["P", 0.9303, 0.9186, 0.2272], ["P", 0.4131, 0.0345, 0.6649], ["O", 0.7051, 0.5898, 0.8451], ["O", 0.6761, 0.3561, 0.5152], ["O", 0.562, 0.6472, 0.2879], ["P", 0.7339, 0.3371, 0.4069], ["P", 0.0587, 0.5333, 0.3997], ["O", 0.8988, 0.373, 0.3039], ["P", 0.2354, 0.8849, 0.7509], ["P", 0.5454, 0.2704, 0.6914], ["P", 0.7009, 0.2524, 0.8654], ["N", 0.1645, 0.2039, 0.6176], ["P", 0.0467, 0.744, 0.4018], ["P", 0.7177, 0.5209, 0.6375], ["O", 0.8728, 0.342, 0.5928], ["O", 0.7816, 0.371, 0.8266], ["O", 0.6685, 0.2122, 0.4435], ["P", 0.9802, 0.4526, 0.2552], ["P", 0.2782, 0.8406, 0.2588], ["O", 0.4766, 0.8316, 0.7153], ["O", 0.7935, 0.2051, 0.5157], ["O", 0.6137, 0.6313, 0.4361], ["O", 0.0126, 0.4571, 0.7072], ["H", 0.0589, 0.3338, 0.2123], ["H", 0.2999, 0.3459, 0.1962], ["H", 0.8857, 0.2338, 0.2216], ["H", 0.1101, 0.8318, 0.2113], ["H", 0.1226, 0.268, 0.8795], ["H", 0.2359, 0.7141, 0.8616], ["H", 0.2722, 0.4231, 0.8773], ["H", 0.2818, 0.8746, 0.8856]]}, "structure_after_r2scan": {"lattice_angstrom": [[11.0, 0.0, 0.0], [-5.5, 9.526, 0.0], [0.0, 0.0, 28.033]], "sites_fractional": [["Mo", 0.1738, 0.6652, 0.0575], ["S", 0.8401, 0.3313, 0.0015], ["S", 0.8408, 0.3306, 0.1124], ["Mo", 0.339, 0.9979, 0.0567], ["S", 0.0071, 0.6636, 0.0025], ["S", 0.0055, 0.6639, 0.1127], ["Mo", 0.1729, 0.1639, 0.0567], ["S", 0.8402, 0.8321, 0.0014], ["S", 0.8385, 0.8312, 0.1121], ["Mo", 0.3401, 0.4984, 0.0566], ["S", 0.0066, 0.1642, 0.0011], ["S", 0.0068, 0.1645, 0.1122], ["Mo", 0.5067, 0.8316, 0.0568], ["S", 0.1735, 0.4988, 0.0014], ["S", 0.174, 0.4979, 0.1124], ["Mo", 0.5084, 0.3312, 0.0564], ["S", 0.1716, 0.9965, 0.0014], ["S", 0.1725, 0.9976, 0.1127], ["Mo", 0.6733, 0.6655, 0.0563], ["S", 0.3403, 0.3309, 0.0012], ["S", 0.3414, 0.3312, 0.1115], ["Mo", 0.8392, 0.9977, 0.0569], ["S", 0.5063, 0.6652, 0.001], ["S", 0.5067, 0.6649, 0.1122], ["Mo", 0.6735, 0.1646, 0.057], ["S", 0.3394, 0.8311, 0.0014], ["S", 0.341, 0.8325, 0.1124], ["Mo", 0.8398, 0.4972, 0.0572], ["S", 0.5069, 0.1637, 0.0013], ["S", 0.5061, 0.1641, 0.112], ["Mo", 0.0058, 0.8306, 0.0572], ["S", 0.6748, 0.4985, 0.001], ["S", 0.6732, 0.499, 0.1118], ["Mo", 0.0073, 0.331, 0.0567], ["S", 0.6732, 0.9982, 0.0012], ["S", 0.6732, 0.9977, 0.1126], ["P", 0.5551, 0.4685, 0.4128], ["P", 0.335, 0.1942, 0.5351], ["O", 0.5436, 0.1451, 0.8358], ["O", 0.3869, 0.6295, 0.3563], ["O", 0.8886, 0.4267, 0.423], ["O", 0.4345, 0.0668, 0.3403], ["O", 0.5378, 0.0693, 0.5137], ["O", 0.8233, 0.5365, 0.5888], ["P", 0.0262, 0.7473, 0.8805], ["P", 0.0821, 0.0703, 0.3162], ["O", 0.1468, 0.4277, 0.6327], ["N", 0.019, 0.3622, 0.2251], ["O", 0.3015, 0.4121, 0.3045], ["P", 0.3264, 0.7232, 0.7221], ["O", 0.4335, 0.4078, 0.4507], ["O", 0.8114, 0.6464, 0.6684], ["O", 0.9847, 0.8013, 0.9207], ["P", 0.9429, 0.503, 0.5769], ["O", 0.3723, 0.1507, 0.4838], ["O", 0.3921, 0.6219, 0.4632], ["O", 0.5454, 0.3507, 0.7385], ["O", 0.1323, 0.5945, 0.2728], ["O", 0.3417, 0.418, 0.681], ["O", 0.9598, 0.8127, 0.2098], ["O", 0.5792, 0.305, 0.8922], ["O", 0.2559, 0.6604, 0.6723], ["O", 0.21, 0.7479, 0.7482], ["O", 0.9127, 0.022, 0.2143], ["O", 0.0301, 0.6215, 0.3626], ["P", 0.2639, 0.3789, 0.6362], ["O", 0.0161, 0.1265, 0.3468], ["O", 0.3224, 0.0517, 0.5565], ["O", 0.3339, 0.074, 0.8965], ["N", 0.1815, 0.7677, 0.8807], ["P", 0.7198, 0.4214, 0.2383], ["O", 0.4308, 0.2938, 0.2658], ["O", 0.6107, 0.5436, 0.6092], ["P", 0.7568, 0.2613, 0.3079], ["O", 0.3489, 0.6027, 0.8401], ["P", 0.9342, 0.757, 0.7828], ["O", 0.6851, 0.5424, 0.241], ["O", 0.4108, 0.195, 0.6614], ["O", 0.2309, 0.8672, 0.3823], ["O", 0.49, 0.4615, 0.3619], ["O", 0.9884, 0.9864, 0.5801], ["N", 0.222, 0.864, 0.2903], ["P", 0.6768, 0.7218, 0.8172], ["O", 0.394, 0.2654, 0.8325], ["N", 0.191, 0.2993, 0.8644], ["O", 0.0525, 0.8436, 0.7462], ["O", 0.5484, 0.135, 0.7026], ["O", 0.5435, 0.6444, 0.7797], ["O", 0.9822, 0.8033, 0.4091], ["P", 0.4951, 0.4822, 0.569], ["P", 0.2508, 0.2655, 0.8159], ["O", 0.1954, 0.0449, 0.3401], ["O", 0.8904, 0.5058, 0.2383], ["P", 0.2861, 0.9633, 0.3346], ["N", 0.5516, 0.583, 0.5253], ["O", 0.1069, 0.6621, 0.4384], ["O", 0.1617, 0.7643, 0.2068], ["O", 0.3105, 0.5926, 0.7496], ["O", 0.7299, 0.2474, 0.3625], ["O", 0.3763, 0.7731, 0.2434], ["O", 0.1628, 0.1755, 0.2717], ["P", 0.3082, 0.3109, 0.2647], ["O", 0.9993, 0.8149, 0.8324], ["P", 0.6737, 0.2131, 0.5013], ["O", 0.0004, 0.5373, 0.5293], ["P", 0.0806, 0.1372, 0.5779], ["P", 0.1067, 0.5244, 0.6611], ["O", 0.6891, 0.3522, 0.2901], ["O", 0.0524, 0.5824, 0.6192], ["O", 0.0026, 0.2222, 0.5588], ["O", 0.9038, 0.6015, 0.7808], ["O", 0.0227, 0.4674, 0.8133], ["O", 0.7738, 0.2329, 0.8902], ["O", 0.7285, 0.1396, 0.2802], ["P", 0.6986, 0.6519, 0.2824], ["P", 0.3854, 0.5674, 0.794], ["O", 0.1544, 0.1419, 0.7891], ["N", 0.4512, 0.324, 0.5591], ["N", 0.6431, 0.3966, 0.4073], ["N", 0.6739, 0.3773, 0.6566], ["O", 0.4082, 0.9638, 0.6308], ["O", 0.3314, 0.4069, 0.7859], ["O", 0.2974, 0.8787, 0.486], ["O", 0.2722, 0.9687, 0.7027], ["P", 0.8526, 0.1956, 0.5723], ["O", 0.6618, 0.3293, 0.1976], ["O", 0.7502, 0.7897, 0.2538], ["O", 0.1868, 0.1764, 0.5295], ["O", 0.9274, 0.5833, 0.8695], ["O", 0.7713, 0.6445, 0.3245], ["P", 0.3737, 0.0154, 0.5073], ["P", 0.4271, 0.5405, 0.3314], ["O", 0.6913, 0.8527, 0.8348], ["P", 0.4379, 0.1818, 0.8654], ["P", 0.4886, 0.5725, 0.4746], ["O", 0.9862, 0.9324, 0.2878], ["O", 0.8079, 0.7708, 0.7721], ["O", 0.3646, 0.4819, 0.5929], ["P", 0.9138, 0.5023, 0.8208], ["O", 0.7612, 0.0802, 0.6028], ["O", 0.2867, 0.3781, 0.218], ["O", 0.2867, 0.973, 0.7949], ["P", 0.9121, 0.8997, 0.2355], ["P", 0.4122, 0.051, 0.6699], ["O", 0.6897, 0.6136, 0.8439], ["O", 0.6827, 0.3437, 0.5156], ["O", 0.5387, 0.6086, 0.2895], ["P", 0.7354, 0.3295, 0.4096], ["P", 0.0602, 0.5282, 0.4028], ["O", 0.922, 0.3827, 0.307], ["P", 0.2192, 0.8967, 0.7518], ["P", 0.5539, 0.287, 0.6938], ["P", 0.6806, 0.2639, 0.8631], ["N", 0.1829, 0.222, 0.6193], ["P", 0.0795, 0.7542, 0.3995], ["P", 0.7331, 0.5302, 0.6351], ["O", 0.878, 0.342, 0.5921], ["O", 0.756, 0.3799, 0.8227], ["O", 0.6801, 0.1997, 0.4444], ["P", 0.9983, 0.4653, 0.2599], ["P", 0.2458, 0.7731, 0.2527], ["O", 0.4625, 0.849, 0.7197], ["O", 0.7945, 0.1878, 0.5184], ["O", 0.621, 0.6208, 0.434], ["O", 0.0144, 0.4671, 0.7019], ["H", 0.1189, 0.3873, 0.2168], ["H", 0.3262, 0.3603, 0.1893], ["H", 0.9498, 0.2567, 0.2256], ["H", 0.0843, 0.7876, 0.211], ["H", 0.0847, 0.2455, 0.8661], ["H", 0.2065, 0.705, 0.8613], ["H", 0.2313, 0.4033, 0.8715], ["H", 0.2612, 0.8684, 0.8849]]}, "definitions": "The barrier for holes is the channel's valence edge less the insulator's, and that for electrons is the insulator's conduction edge less the channel's. By our own rule, the glass's valence edge passes over one filled level for every 20 anions, which in oxides usually puts it 0.2 to 0.7 eV under the highest, and with nitrogen can put it further. Its conduction edge passes over up to as many empty levels that are spread over fewer than ten atoms.", "notes_on_the_results": {"why_null": "Most of this design's stacks have no gap, so charge can cross their interfaces and pin the line-up. The mean barriers are left null, as are those of each stack with no gap."}, "run_times": ["r²SCAN and HSE06 on the channel in our DFT code, 2 runs (3 to 12 atoms): 8 to 30 s each on 16 vCPUs (AMD EPYC, Intel Xeon).", "melt, quench and vibrations of the glass with PET-MAD, 6 runs (115 atoms): 1,892 to 2,780 s each on 4 vCPUs (AMD EPYC).", "r²SCAN relaxation of the glass in our DFT code, 4 runs (115 atoms): 360 to 850 s each on 16 vCPUs (AMD EPYC, Intel Xeon).", "levels of the glass in our DFT code, once with HSE06 and twice with dielectric-dependent PBE0, 4 runs (115 atoms): 270 to 405 s each on 16 vCPUs (AMD EPYC).", "r²SCAN relaxation of the glass in our DFT code, with no result, 2 runs: 661 to 1,967 s each on 16 vCPUs (AMD EPYC).", "melt and quench of the film with PET-MAD, 16 runs (137 atoms): 954 to 2,561 s each on 4 vCPUs (AMD EPYC, Intel Xeon).", "relaxation of the sheet on the film with PET-MAD and D3, 16 runs (173 atoms): 569 to 816 s each on 4 vCPUs (AMD EPYC).", "r²SCAN+rVV10 relaxation of the stack in our DFT code, 16 runs (173 atoms): 70 to 200 s each on 16 vCPUs (AMD EPYC, Intel Xeon)."]}